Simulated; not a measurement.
{"formula": "LiCaNiF6", "space_group": "P-31c", "property": "Raman spectrum", "method": {"name": "harmonic modes at Γ, from force constants by displacements in r²SCAN+U", "program": "The DFT code, with our own scripts for the modes and their symmetries", "known_error": "In our tests on 11 magnets with a gap, ten of them with a U, half of 62 measured Raman lines were met within 1.2%, and nine in ten within 3.8%."}, "notes": ["Only a few kinds of bond are examined in naming a mode's motion, so it may also stretch others.", "Scattering by magnons is left out.", "The remaining notes are on the crystal's structure and ground state.", "In our tests on five chlorides and bromides, the gap in r²SCAN with a U was up to 1.5 eV too narrow. We have tested no fluoride, whose gap may be several eV too narrow.", "r²SCAN+U can choose the wrong magnetic order, or give one to a crystal that really has none."], "caution": "The crystal's structure or ground state is in some doubt; see the notes after the results.", "values": {"lines_allowed_by_symmetry": 11, "strongest_line_cm-1": null, "strongest_line_percent_of_area": null, "strongest_line_efficiency_1e-9_per_cm_per_sr": null, "total_efficiency_1e-9_per_cm_per_sr": null, "lines": [{"frequency_cm-1": 91, "symmetry": "Eg", "kinetic_energy_and_motion": "F 68%, Ni 29%; shifts NiF₆ groups"}, {"frequency_cm-1": 150, "symmetry": "Eg", "kinetic_energy_and_motion": "F 100%; turns NiF₆ groups"}, {"frequency_cm-1": 214, "symmetry": "Eg", "kinetic_energy_and_motion": "F 88%; bends NiF₆ groups"}, {"frequency_cm-1": 256, "symmetry": "A1g", "kinetic_energy_and_motion": "F 100%; bends NiF₆ groups"}, {"frequency_cm-1": 276, "symmetry": "Eg", "kinetic_energy_and_motion": "F 93%; bends NiF₆ groups"}, {"frequency_cm-1": 325, "symmetry": "Eg", "kinetic_energy_and_motion": "F 75%, Li 19%"}, {"frequency_cm-1": 335, "symmetry": "A1g", "kinetic_energy_and_motion": "F 100%; bends NiF₆ groups"}, {"frequency_cm-1": 356, "symmetry": "Eg", "kinetic_energy_and_motion": "F 61%, Li 23%, Ni 16%"}, {"frequency_cm-1": 405, "symmetry": "Eg", "kinetic_energy_and_motion": "Li 51%, F 49%"}, {"frequency_cm-1": 492, "symmetry": "Eg", "kinetic_energy_and_motion": "F 67%, Ni 31%; stretches Ni–F antisymmetrically"}, {"frequency_cm-1": 534, "symmetry": "A1g", "kinetic_energy_and_motion": "F 100%; stretches Ni–F symmetrically"}], "optical_modes_by_where_symmetry_allows_them": {"Raman": "3A1g + 8Eg", "infrared": "5A2u + 9Eu", "neither Raman nor infrared": "4A1u + 5A2g"}}, "structure": {"cell": {"a": 5.077, "c": 9.73}, "sites": [["Li", "2c", "1/3", "2/3", 0.25], ["Ca", "2b", 0, 0, 0], ["Ni", "2d", "2/3", "1/3", 0.25], ["F", "12i", 0.0159, 0.3648, 0.6408]], "relaxed_in": "r²SCAN+U (U = 2.4 eV on Ni)", "starting_structure": "a calculated one from the Materials Project"}, "ground_state": {"method": "r²SCAN+U", "program": "dft", "energy_above_hull_meV_per_atom": 23, "magnetic_order": "antiferromagnetic", "kind_of_order_is_decided_in_this_method": false}, "notes_on_the_results": {"notes": ["The lines' areas aren't calculated. The DFT code gives a magnet's only in a GGA, and in PBEsol without a U this one has no gap, or almost none.", "A separate calculation of its harmonic spectrum, by frozen waves, found no imaginary mode at its own wavevectors.", "The remaining notes are on the crystal's structure and ground state.", "Another structure of this formula, one from the Materials Project in space group Cc, which starts out like the crystal and relaxes to a lower minimum that is 2% smaller in volume, lies 10 meV per atom below the crystal.", "The magnetic order is undecided, since the lowest states are too close to rank with confidence.", "The gap depends on the order: in r²SCAN+U and on the same k-points, another state, with a net moment of 3.0 μB per formula unit, has a gap that is 0.05 eV narrower."]}, "run_times": {"this_property": ["r²SCAN+U finite-difference Γ-point phonons with their ground state (18 atoms, 75 k-points, spin-polarised): 9.0 min on 16 vCPUs (Intel Xeon).", "PBEsol single point (18 atoms, 48 k-points, spin-polarised): 22 s on 4 vCPUs (Intel Xeon).", "Together these used 2.4 vCPU-hours."]}}